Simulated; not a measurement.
{"formula": "Hf3TiZn12", "space_group": "P4/mmm", "property": "electric field gradients and quadrupole couplings", "method": {"name": "r²SCAN", "program": "dft", "known_error": "In our tests on 74 crystals, none a known magnet or with a U, 83 quadrupole couplings lay typically 10% from the measured ones, but small ones can be far off, and in four salts with nearly degenerate d orbitals Fe's Mössbauer splittings were mostly 1.6 to 3 times too large."}, "notes": ["The gradients are for atoms at rest. Vzz is the tensor's principal value of largest size. A coupling is the size of eQVzz/h, for the isotope's tabulated quadrupole moment Q (Stone, IAEA, INDC(NDS)-0833, 2021). A site's number counts its element's sites in the structure's order.", "Spin–orbit coupling is left out, which can move the gradients at and beside Hf. In our tests it moved some heavy elements' by next to nothing, and Bi's in Bi₂Se₃ by over half.", "The gradients are those of the magnetic state, whose order, uneven filling of the orbitals or slight distortion can give a site a gradient or an asymmetry that the structure's symmetry forbids. Where it makes a site's atoms differ, the largest is given. An NQR line leaves out the hyperfine field of that order, which would split it."], "caution": "Some of these results are doubtful; see the notes after them.", "structure": {"cell": {"a": 3.993, "c": 15.712}, "sites": [["Hf", "1a", 0, 0, 0], ["Hf", "2g", 0, 0, 0.2541], ["Ti", "1b", 0, 0, 0.5], ["Zn", "1c", 0.5, 0.5, 0], ["Zn", "1d", 0.5, 0.5, 0.5], ["Zn", "2h", 0.5, 0.5, 0.2531], ["Zn", "4i", 0, 0.5, 0.1269], ["Zn", "4i", 0, 0.5, 0.3809]], "relaxed_in": "r²SCAN", "starting_structure": "a calculated one from the Alexandria database"}, "values": {"sites": {"Hf1": {"Vzz_1e21_V_per_m2": 0.77, "asymmetry": 0.0, "isotope": "177Hf", "quadrupole_coupling_size_MHz": 62.6, "highest_NQR_line_MHz": 13.4}, "Hf2": {"Vzz_1e21_V_per_m2": 0.81, "asymmetry": 0.0, "isotope": "177Hf", "quadrupole_coupling_size_MHz": 66.1, "highest_NQR_line_MHz": 14.2}, "Ti": {"Vzz_1e21_V_per_m2": -1.22, "asymmetry": 0.0, "isotope": "49Ti", "quadrupole_coupling_size_MHz": 7.31, "highest_NQR_line_MHz": 1.57}, "Zn1": {"Vzz_1e21_V_per_m2": 5.13, "asymmetry": 0.0, "Vzz_axis": "along c", "isotope": "67Zn", "quadrupole_coupling_size_MHz": 15.1, "highest_NQR_line_MHz": 4.54}, "Zn2": {"Vzz_1e21_V_per_m2": 5.14, "asymmetry": 0.0, "Vzz_axis": "along c", "isotope": "67Zn", "quadrupole_coupling_size_MHz": 15.2, "highest_NQR_line_MHz": 4.55}, "Zn3": {"Vzz_1e21_V_per_m2": 5.37, "asymmetry": 0.0, "Vzz_axis": "along c", "isotope": "67Zn", "quadrupole_coupling_size_MHz": 15.8, "highest_NQR_line_MHz": 4.75}, "Zn4": {"Vzz_1e21_V_per_m2": 4.66, "asymmetry": 0.09, "Vzz_axis": "at right angles to c", "isotope": "67Zn", "quadrupole_coupling_size_MHz": 13.7, "highest_NQR_line_MHz": 4.11}, "Zn5": {"Vzz_1e21_V_per_m2": 4.25, "asymmetry": 0.24, "Vzz_axis": "at right angles to c", "isotope": "67Zn", "quadrupole_coupling_size_MHz": 12.5, "highest_NQR_line_MHz": 3.71}}}, "ground_state": {"method": "r²SCAN", "program": "dft", "energy_above_hull_meV_per_atom": 28, "magnetic_order": "antiferromagnetic"}, "notes_on_the_results": {"notes": ["At Hf1, Hf2 and Ti, a coarser mesh of k-points may change the gradient by up to a quarter, or by 0.04 × 10²¹ V/m² where it is small.", "The remaining notes are on the crystal's structure and ground state.", "Only some starts reach its moments, and DFT often gives such a metal moments that the real one lacks, so this one's may not be real."]}, "run_times": {"this_property": ["r²SCAN single point with electric field gradients, 2 runs (32 atoms, spin-polarised): 3.2 min (196 k-points) and 3.5 min (128 k-points) on 16 vCPUs (Intel Xeon)."]}}